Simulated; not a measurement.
{"formula": "Na2CdSnS4", "space_group": "I-4", "property": "an insulator's gap by self-consistent GW, with excitons in the screening", "method": {"name": "QSGW with the vertex, starting from the crystal as relaxed in r²SCAN+rVV10", "program": "VASP 6.6.1; our DFT code", "as_run": ["QSGW with the vertex, by VASP on top of our DFT code's G₀W₀, on the structure that r²SCAN+rVV10 relaxed in our DFT code, without spin–orbit coupling or phonons. Starting from HSE06, the levels and orbitals are iterated in both G and the screening, first plainly and then with the attraction between electrons and holes in the screening."], "by_quantity": ["band gap, least direct gap: QSGW with the vertex"], "in_general": "Quasiparticle self-consistent GW, with a vertex that adds the attraction between electrons and holes to its screening, and so removes most of plain QSGW's excess. A like method missed measured gaps by 0.3 eV on average over 101 crystals (Großmann and colleagues, 2025). Spin–orbit coupling and phonons, which both narrow gaps, are left out. Our DFT code calculates the first step and VASP the further cycles. Our own scripts extrapolate the first step in plane waves and k-points, add the cycles' change, corrected for their coarse mesh, and interpolate onto denser bands.", "caveats": ["The vertex's step is from 8 k-points, with 32 filled bands and 39 empty ones. The numerical error is about ±0.25 eV, its largest part from the vertex's bands and cycles."]}, "notes": ["QSGW with the vertex, by VASP on top of our DFT code's G₀W₀, on the structure that r²SCAN+rVV10 relaxed in our DFT code, without spin–orbit coupling or phonons. Starting from HSE06, the levels and orbitals are iterated in both G and the screening, first plainly and then with the attraction between electrons and holes in the screening.", "The attraction between electrons and holes makes the electrons screen more strongly, and that is what narrows the gap."], "values": {"band_gap_by_QSGW_with_the_vertex_in_eV": 3.78, "least_direct_gap_by_QSGW_with_the_vertex_in_eV": 3.78}, "structure": {"cell": {"a": 6.538, "c": 9.685}, "sites": [["Na", "2a", 0, 0, 0], ["Na", "2c", 0, 0.5, 0.25], ["Cd", "2b", 0, 0, 0.5], ["Sn", "2d", 0, 0.5, 0.75], ["S", "8g", 0.2122, 0.2657, 0.6243]], "relaxed_in": "r²SCAN+rVV10", "starting_structure": "a calculated one from the Materials Project"}, "notes_on_the_results": {"notes": ["Band gap by QSGW with the vertex: 3.78 eV, direct, at Γ.", "Between the two edge states HSE06 gives a gap of 2.97 eV, one step of GW from it gives 3.82, QSGW gives 4.26 and QSGW with the vertex gives 3.78.", "Spin–orbit coupling changes r²SCAN's gap by under 0.02 eV, which isn't included."], "on_the_method": {"uncertainty_of_the_calculation": {"band gap": "0.25 eV"}}}, "run_times": {"this_calculation": ["Our DFT code, G₀W₀@HSE06 quasiparticle energies with their ground state (8 atoms, 16 k-points, 508 bands, 100 eV screening cutoff): 63 s on 4 vCPUs (AMD EPYC).", "Our DFT code, G₀W₀@HSE06 quasiparticle energies with their ground state (8 atoms, 32 k-points, 508 bands, 100 eV screening cutoff): 63 s on 16 vCPUs (Intel Xeon).", "Our DFT code, G₀W₀@r²SCAN quasiparticle energies with their ground state, 3 runs (8 atoms, 4 k-points): from 7 s (508 bands, 100 eV screening cutoff) to 23 s (1,038 bands, 165 eV screening cutoff) on 4 vCPUs (AMD EPYC), summing to 41 s.", "Our DFT code, G₀W₀@r²SCAN quasiparticle energies with their ground state (8 atoms, 4 k-points, 2,013 bands, 260 eV screening cutoff): 43 s on 16 vCPUs (Intel Xeon).", "Our DFT code, r²SCAN+rVV10 single point with band energies (8 atoms, 48 k-points, bands at 12 k-points): 9 s on 4 vCPUs (AMD EPYC).", "Our DFT code, r²SCAN single point, 2 runs (8 atoms): 8 s (48 k-points) and 17 s (192 k-points) on 4 vCPUs (AMD EPYC).", "Our DFT code, r²SCAN single point with band energies, 2 runs (8 atoms, 48 k-points): 14 s (bands at 5 k-points) and 18 s (bands at 109 k-points) on 4 vCPUs (AMD EPYC).", "Our DFT code, r²SCAN+SOC single point with band energies (8 atoms, 48 k-points, with a search for the band edges over many further k-points): 20 s on 16 vCPUs (AMD EPYC)."]}}